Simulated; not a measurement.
{"formula": "Ti5Sn3", "space_group": "P6_3/mcm", "property": "vacancy", "of": {"defect": "Ti vacancy", "charge": 0}, "method": {"name": "r²SCAN supercell, relaxed in a fixed cell", "program": "dft", "known_error": "In 25 pure metals the vacancy's energy was 0.3 eV from the measured one on average and up to 1.1 eV off; no alloy or metallic compound was checked, and of magnetic compounds only two oxides, whose O vacancies were 0.3 and 0.9 eV too high."}, "notes": ["An element's sites are numbered in the order in which the structure lists them.", "The values leave out spin–orbit coupling."], "values": {"formation_energy_with_its_atom_put_in_its_element_eV": null, "element_as": null, "change_of_net_moment_muB": null}, "structure": {"cell": {"a": 8.04, "c": 5.426}, "sites": [["Ti", "4d", "1/3", "2/3", 0], ["Ti", "6g", 0.2441, 0, 0.25], ["Sn", "6g", 0.6088, 0, 0.25]], "relaxed_in": "r²SCAN", "starting_structure": "a measured one from the Crystallography Open Database"}, "ground_state": {"method": "r²SCAN", "program": "dft", "energy_above_hull_meV_per_atom": 0, "magnetic_order": "none"}, "notes_on_the_results": {"notes": ["Its energy isn't settled. It changes the moments of atoms over 5.1 Å away by up to 0.5 μB, so either its own holes or electrons have settled far from it, or the whole supercell has turned magnetic. In a supercell of 48 atoms that repeats every 9.7 Å, the calculation gave 1.58 eV for the vacancy on Ti1, against ω-Ti (space group P6/mmm, lower in r²SCAN than its usual form). The cell's net moment changed by 1.26 μB. A lone vacancy's energy in this crystal may be very different, so nothing here counts as a value. A learned potential (PET-OMat) gave DFT its first guess."]}, "run_times": {"this_property": ["The learned potential PET-OMat, relaxations of a supercell with a vacancy (47 atoms, 2 defect positions): 22 s on 16 vCPUs (AMD EPYC).", "r²SCAN relaxation in a fixed cell, 4 runs (3×3×3 k-mesh, 4 steps): from 96 s (48 atoms) to 8.7 min (47 atoms, spin-polarised) on 16 vCPUs, summing to 18 min.", "r²SCAN single point, 7 runs: from 9 s (16 atoms, 588 k-points) to 27 min (47 atoms, 196 k-points, spin-polarised) on 16 vCPUs, summing to 38 min.", "r²SCAN single point (16 atoms, 81 k-points): 33 s on 4 vCPUs (Intel Xeon).", "r²SCAN single point (47 atoms, 3×3×3 k-mesh, spin-polarised): 11 min on 32 vCPUs (Intel Xeon).", "Together these used 21 vCPU-hours.", "Its runs, timed or not, include those on the perfect crystal, but not any shared ones behind its element's energy."]}}